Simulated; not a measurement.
{"formula": "MnCoNi2", "space_group": "P4/mmm", "property": "orbital make-up of the electronic states", "method": {"name": "r²SCAN, with Löwdin's projections of the states", "program": "our DFT code", "known_error": "In our tests on 61 crystals, our DFT code and VASP agreed within 0.05 eV on a centre and 1 point on a share nine times in ten, but another choice of orbitals often changes a share by 10 to 60% of itself, and typically moves a centre by 0.1 eV, or by 0.3 for an early metal's d and 0.7 for a metal's p."}, "notes": ["Our DFT code projects the states on free atoms' orbitals, made orthogonal by Löwdin's method, and our own script averages over energy, so counts and shares are approximate.", "A shell's centre is the mean energy of the middle 80% of its filled states, over all its element's atoms, and its marks are the means around their 10% and 90% points. Its count includes its share of the bonds, so a formally empty shell has one too.", "Energies are from the Fermi level, and states are counted down to −12 eV. A shell may have gaps between its marks, so its centre is a mean and needn't be a level. Weight in a distant band can pull a mark far out, and the centre too.", "Densities of states are of both spins, and are converged to about 5%, except beside narrow peaks and in dips. Those at the Fermi level are averaged over about 0.1 eV, so beside a steep edge they take in its tail.", "The rest of the states lies in shells that aren't named, such as most elements' outer s, or in no orbital, as between the atoms. Most metals' empty p shells aren't projected on, so their neighbours' counts and shares take in part of that weight.", "The remaining notes are on the crystal's structure and ground state.", "r²SCAN puts the magnetic metals Cr, Fe and Co too low in energy beside many of their compounds, so one that has been made can seem unstable, most of all where that element is among its competing phases.", "r²SCAN can give a metal moments that are too large, or that the real one lacks, and can choose the wrong order."], "structure": {"cell": {"a": 3.628, "c": 3.469}, "sites": [["Mn", "1a", 0, 0, 0], ["Co", "1c", 0.5, 0.5, 0], ["Ni", "2e", 0, 0.5, 0.5]], "relaxed_in": "r²SCAN", "starting_structure": "a calculated one from the Alexandria database"}, "values": {"filled_shells": {"Mn 3d": {"electrons_per_atom": 5.7, "centre_eV": -2.53, "lower_mark_eV": -4.7, "upper_mark_eV": -0.9}, "Co 3d": {"electrons_per_atom": 7.7, "centre_eV": -2.84, "lower_mark_eV": -4.7, "upper_mark_eV": -0.8}, "Ni 3d": {"electrons_per_atom": 8.8, "centre_eV": -2.23, "lower_mark_eV": -4.1, "upper_mark_eV": -0.8}}, "states_at_the_fermi_level_per_eV_per_atom": 0.5, "mean_states_per_eV_per_atom_in_ranges_from_the_fermi_level": {"−1.5 to 0 eV": 1.53, "−0.3 to 0 eV": 0.5, "0 to 0.3 eV": 0.58, "0 to 1.5 eV": 0.55}, "shares_at_the_fermi_level_percent": {"Ni 3d": 40, "Co 3d": 29, "Mn 3d": 11, "the rest": 20}, "states_at_the_fermi_level_per_eV_per_atom_of_its_element": {"Mn 3d": 0.21, "Co 3d": 0.58, "Ni 3d": 0.4}}, "ground_state": {"method": "r²SCAN", "program": "our DFT code", "energy_above_hull_meV_per_atom": 51, "magnetic_order": "ferromagnetic"}, "notes_on_the_results": {"notes": ["Within 1.5 eV of the Fermi level the density of states, per eV and atom and averaged over about 0.1 eV, is highest (2.59) at −1.35 eV. Within 1.5 eV of the Fermi level it is lowest (0.19) at +1.25 eV."]}, "run_times": {"this_property": ["Our DFT code, r²SCAN single point with density of states (4 atoms, 10×10×10 k-mesh, 6,156-point k-mesh for the density of states, spin-polarised): 46 s on 4 vCPUs (AMD EPYC)."]}}